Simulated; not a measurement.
{"formula": "Tl2CuSbS4", "space_group": "I-4", "property": "effective masses", "method": {"name": "r²SCAN+rVV10 without spin–orbit coupling or phonons, as the bare bands' conductivity masses, averaged over each edge's carriers at 300 K", "program": "The DFT code and BoltzTraP2 26.3.1"}, "notes": ["A carrier's mass is the harmonic mean over directions.", "The distance to the next band is the least at one k-point, among the states within 0.1 eV of the edge.", "Spin–orbit coupling on its heavy atoms can change the masses markedly.", "Coordinates of k are in the reciprocal axes of the conventional cell.", "The remaining notes are on the crystal's structure and ground state.", "r²SCAN+rVV10 puts Cu's and Ag's filled d levels too high, so such a compound's gap is typically 0.6 to 1.1 eV too narrow, and can close."], "caution": "Some of these results are doubtful; see the notes after them.", "structure": {"cell": {"a": 7.181, "c": 7.89}, "sites": [["Tl", "2a", 0, 0, 0], ["Tl", "2c", 0, 0.5, 0.25], ["Cu", "2b", 0, 0, 0.5], ["Sb", "2d", 0, 0.5, 0.75], ["S", "8g", 0.1518, 0.2586, 0.595]], "relaxed_in": "r²SCAN+rVV10", "starting_structure": "a calculated one from the Alexandria database"}, "values": {"electron_mass_mₑ": 0.62, "electron_masses_by_direction_mₑ": {"in the ab plane": 0.58, "along c": 0.72}, "electron_density_of_states_mass_mₑ": 0.9, "effective_density_of_conduction_states_at_300_K_per_cm3": 2.1e+19, "conduction_bottom_at": "zone-boundary point k = (0.5, 0.5, 0.5)", "distance_to_the_next_conduction_band_eV": 1.39, "hole_mass_mₑ": 0.9, "hole_masses_by_direction_mₑ": {"in the ab plane": 0.64, "along c": 4.6}, "hole_density_of_states_mass_mₑ": 1.3, "effective_density_of_valence_states_at_300_K_per_cm3": 3.8e+19, "valence_top_at": "zone-boundary point k = (0, 0, 1)", "distance_to_the_next_valence_band_eV": 0.77}, "ground_state": {"method": "r²SCAN+rVV10", "program": "dft", "energy_above_hull_meV_per_atom": 47, "magnetic_order": "none"}, "notes_on_the_results": {"notes": ["The gap of these bands, 0.90 eV, is well under HSE06's with spin–orbit coupling, 1.52, so their edges may be other states than the real ones, or have other shapes."], "on_the_method": {"known_error": "These bands' gap is far from HSE06's, which our tests don't cover, and a light band's mass can then be off by a factor of two or more."}}, "run_times": {"this_property": ["r²SCAN+rVV10 single point with band energies (8 atoms, 108 k-points, bands at 42 k-points): 15 s on 4 vCPUs (Intel Xeon).", "r²SCAN+rVV10 single point with band energies, 4 runs (8 atoms, 108 k-points): from 20 s (bands at 320 k-points) to 27 s (bands at 262 k-points) on 16 vCPUs (Intel Xeon), summing to 91 s.", "BoltzTraP2, band interpolation and Boltzmann transport (8 atoms, 2 bands, 536 irreducible k-points): 4 s on 4 vCPUs (Intel Xeon).", "Together these used 26 vCPU-minutes."]}}